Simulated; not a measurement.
{"formula": "LuVO4", "space_group": "I4_1/amd", "property": "band gap under pressure", "method": {"name": "r²SCAN, from cells of slightly less and more volume with the shape and atoms relaxed, at 0 K", "program": "dft", "known_error": "In our tests of r²SCAN on nine mostly stiff crystals without moments, the gap's dE/d ln V was on average 1.0 eV from the measured one and its dE/dP 7 meV per GPa, though a soft crystal's error per GPa can be many times that."}, "notes": ["The remaining notes are on the crystal's structure and ground state.", "In our tests on thirteen oxides of pentavalent V, the gap in r²SCAN was from 13% narrower than the measured one to 30% wider, and more often wider."], "structure": {"origin_choice": 2, "cell": {"a": 7.017, "c": 6.214}, "sites": [["Lu", "4a", 0, 0.75, 0.125], ["V", "4b", 0, 0.25, 0.375], ["O", "16h", 0, 0.0632, 0.1995]], "relaxed_in": "r²SCAN", "starting_structure": "a measured one from the Crystallography Open Database"}, "values": {"gap_slope_with_pressure_meV_per_GPa": 7.1, "gap_slope_with_log_volume_eV": -1.06, "least_direct_gap_slope_with_log_volume_eV": -1.06, "hydrostatic_bulk_modulus_GPa": 149}, "measured": ["The measured slope of the gap with pressure is 18.9 meV/GPa, by optical absorption, on a single crystal (Panchal et al., arXiv:1201.5248, 2012).", "The measured bulk modulus is 147 GPa, at room temperature, by x-ray diffraction under pressure (quoted by Errandonea and Garg, arXiv:1805.12418, 2018).", "Crystals usually soften as they warm, so a modulus that is measured at room temperature tends to lie below the true one at 0 K.", "Measured: bulk modulus 147 GPa (powder, high-pressure X-ray diffraction in methanol-ethanol)."], "ground_state": {"method": "r²SCAN", "program": "dft", "energy_above_hull_meV_per_atom": 0, "band_gap_eV": 3.32, "magnetic_order": "none"}, "notes_on_the_results": {"notes": ["With 2% less and more volume (steps of 0.02 in ln V), and the shape and atoms relaxed, the pressure changes by +3.14 and −2.84 GPa, which is a bulk modulus of 149 GPa. Each 1% of volume changes a by 0.38% and c by 0.23%.", "The r²SCAN gap changes by +22 meV when squeezed and by −20 meV when stretched, so dE/d ln V is −1.06 eV and dE/dP is 7.1 meV per GPa.", "The gap stays direct, so the least direct gap has nearly the same slope."]}, "run_times": {"this_property": ["r²SCAN relaxation in a fixed cell, 5 runs (12 atoms, 256 k-points): from 12 s (2 steps) to 20 s (4 steps) on 16 vCPUs (AMD EPYC), summing to 82 s.", "r²SCAN single point with band energies, 3 runs (12 atoms, 4×4×4 k-mesh, bands at 38 k-points): 5 to 6 s each on 4 vCPUs (AMD EPYC), summing to 16 s.", "Together these used 23 vCPU-minutes."]}}